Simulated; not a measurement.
{"formula": "Y3Ag3ZrTe8", "space_group": "R-3m", "property": "band gap", "method": {"name": "HSE06, without phonons or spin–orbit coupling, but for the values that name the coupling", "program": "dft", "known_error": "In our tests on nine compounds of Cu with an early transition metal, HSE06 was usually too wide, by 0.3 eV on average, and in two such oxides of Ag it was within 0.25."}, "notes": ["The change that spin–orbit coupling makes to the gap is from HSE06 made self-consistent with it.", "Coordinates of k are in the reciprocal axes of the conventional cell."], "structure": {"cell": {"a": 8.616, "c": 21.084}, "sites": [["Ag", "9d", 0.5, 0, 0.5], ["Y", "9e", 0.5, 0, 0], ["Zr", "3a", 0, 0, 0], ["Te", "6c", 0, 0, 0.2474], ["Te", "18h", 0.1605, 0.8395, 0.082]], "relaxed_in": "r²SCAN+rVV10", "starting_structure": "a calculated one from the Alexandria database"}, "values": {"band_gap_eV": 0.97, "gap_type": "indirect", "valence_top_at": "zone-boundary point k = (0, 0, 1.5)", "conduction_bottom_at": "Γ", "least_direct_gap_eV": 1.16, "least_direct_gap_at": "zone-boundary point k = (0, 0, 1.5)", "band_gap_with_spin_orbit_eV": 0.68, "least_direct_gap_with_spin_orbit_eV": 0.87}, "ground_state": {"method": "r²SCAN+rVV10", "program": "dft", "energy_above_hull_meV_per_atom": 72, "band_gap_eV": 0.58, "band_gap_with_spin_orbit_eV": 0.33, "magnetic_order": "none"}, "run_times": {"this_property": ["HSE06 single point with band energies (15 atoms, 50 k-points, bands at 4 k-points): 61 s on 16 vCPUs (AMD EPYC).", "HSE06 single point, 2 runs (15 atoms): 16 s (2×2×2 k-mesh) and 32 s (50 k-points) on 16 vCPUs (AMD EPYC).", "HSE06+SOC single point (15 atoms, 2×2×2 k-mesh): 66 s on 16 vCPUs (AMD EPYC).", "Together these used 47 vCPU-minutes."]}}